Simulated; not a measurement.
{"formula": "Nd3ReO7", "space_group": "Cmcm", "property": "infrared spectrum", "method": {"name": "r²SCAN, from the harmonic vibrations at Γ and the Born charges, with those charges from Berry phases, and with the electronic permittivity in HSE06", "program": "our DFT code", "known_error": "In our tests of r²SCAN on 200 measured infrared and Raman lines of 41 crystals, half of the frequencies were within 1.6% and nine in ten within 7%, soft ones worst, but no intensity was compared with a measurement; none of those tests used our PAW files with 4f in the core or was on a magnet."}, "notes": ["In our tests HSE06's electronic permittivity was 5% below the measured one in MnO, and 7 to 25% below PBEsol+U's in four oxides.", "By symmetry, the optical modes are 8Ag + 8B1g + 5B2g + 6B3g, seen in Raman spectra alone; 9B1u + 11B2u + 9B3u, seen in infrared spectra alone; and 7Au, seen in neither.", "Only a few kinds of bond are examined in naming a mode's motion, so it may also stretch others.", "The lines are at their harmonic, transverse frequencies, and a negative one is imaginary. Stability away from Γ wasn't calculated. Intensities are areas, averaged over directions and for a mole of the formula as it's written. A relative one has the largest as 100, and is null where symmetry forbids the line. Brackets give the direction of the field that is absorbed. Only the main shares of the kinetic energy are given.", "The values leave out spin–orbit coupling.", "The remaining notes are on the crystal's structure and ground state.", "Nd is calculated as trivalent, with its 4f electrons held in the core, so their moment and levels are left out. Its PAW file is pslibrary's, regenerated with an added f projector that was set by agreement with VASP.", "r²SCAN can choose the wrong magnetic order, or give one to a crystal that really has none."], "caution": "Some of these results are doubtful; see the notes after them.", "structure": {"cell": {"a": 10.906, "b": 7.416, "c": 7.639}, "sites": [["Nd", "4a", 0, 0, 0], ["Nd", "8g", 0.221, 0.3059, 0.25], ["Re", "4b", 0, 0.5, 0], ["O", "4c", 0, 0.4222, 0.25], ["O", "8g", 0.1309, 0.0249, 0.25], ["O", "16h", 0.1253, 0.3154, 0.5383]], "relaxed_in": "r²SCAN", "starting_structure": "a measured one from the Crystallography Open Database"}, "values": {"infrared_active_lines": 29, "strongest_line_cm-1": null, "as_calculated_for_the_unstable_structure": {"strongest_line_cm-1": 264, "its_intensity_km_per_mol": 1063, "total_intensity_km_per_mol": 12385, "highest_polar_longitudinal_frequency_cm-1": 708, "lines": [{"frequency_cm-1": -69, "symmetry": "B1u (∥ c)", "relative_intensity": 0, "raman_active": false, "kinetic_energy": "Nd 87%"}, {"frequency_cm-1": -64, "symmetry": "B2u (∥ b)", "relative_intensity": 72, "raman_active": false, "kinetic_energy": "Nd 73%, O 25%"}, {"frequency_cm-1": 76, "symmetry": "B3u (∥ a)", "relative_intensity": 3, "raman_active": false, "kinetic_energy": "Nd 67%, Re 24%"}, {"frequency_cm-1": 82, "symmetry": "Au", "relative_intensity": null, "raman_active": false, "kinetic_energy": "Nd 81%"}, {"frequency_cm-1": 95, "symmetry": "Ag", "relative_intensity": null, "raman_active": true, "kinetic_energy": "Nd 96%"}, {"frequency_cm-1": 96, "symmetry": "B2u (∥ b)", "relative_intensity": 27, "raman_active": false, "kinetic_energy": "Nd 81%"}, {"frequency_cm-1": 105, "symmetry": "B1u (∥ c)", "relative_intensity": 0, "raman_active": false, "kinetic_energy": "Nd 68%, Re 21%"}, {"frequency_cm-1": 105, "symmetry": "Au", "relative_intensity": null, "raman_active": false, "kinetic_energy": "Nd 86%"}, {"frequency_cm-1": 108, "symmetry": "B2g", "relative_intensity": null, "raman_active": true, "kinetic_energy": "O 59%, Nd 41%"}, {"frequency_cm-1": 119, "symmetry": "B1u (∥ c)", "relative_intensity": 1, "raman_active": false, "kinetic_energy": "Re 57%, O 26%, Nd 17%"}, {"frequency_cm-1": 120, "symmetry": "B1g", "relative_intensity": null, "raman_active": true, "kinetic_energy": "Nd 75%, O 25%"}, {"frequency_cm-1": 130, "symmetry": "B2u (∥ b)", "relative_intensity": 14, "raman_active": false, "kinetic_energy": "Nd 52%, Re 36%"}, {"frequency_cm-1": 139, "symmetry": "B1u (∥ c)", "relative_intensity": 12, "raman_active": false, "kinetic_energy": "Nd 49%, Re 44%"}, {"frequency_cm-1": 140, "symmetry": "Ag", "relative_intensity": null, "raman_active": true, "kinetic_energy": "Nd 96%"}, {"frequency_cm-1": 144, "symmetry": "B1g", "relative_intensity": null, "raman_active": true, "kinetic_energy": "O 63%, Nd 37%"}, {"frequency_cm-1": 150, "symmetry": "Au", "relative_intensity": null, "raman_active": false, "kinetic_energy": "Re 49%, O 29%, Nd 22%"}, {"frequency_cm-1": 156, "symmetry": "B3u (∥ a)", "relative_intensity": 68, "raman_active": false, "kinetic_energy": "Nd 54%, O 36%"}, {"frequency_cm-1": 164, "symmetry": "B2g", "relative_intensity": null, "raman_active": true, "kinetic_energy": "Nd 56%, O 44%"}, {"frequency_cm-1": 170, "symmetry": "B3g", "relative_intensity": null, "raman_active": true, "kinetic_energy": "Nd 93%"}, {"frequency_cm-1": 191, "symmetry": "B2u (∥ b)", "relative_intensity": 0, "raman_active": false, "kinetic_energy": "Nd 89%"}, {"frequency_cm-1": 193, "symmetry": "B1g", "relative_intensity": null, "raman_active": true, "kinetic_energy": "Nd 75%, O 25%"}, {"frequency_cm-1": 204, "symmetry": "B3u (∥ a)", "relative_intensity": 0, "raman_active": false, "kinetic_energy": "Nd 67%, Re 18%, O 15%"}, {"frequency_cm-1": 213, "symmetry": "B2u (∥ b)", "relative_intensity": 9, "raman_active": false, "kinetic_energy": "Re 78%"}, {"frequency_cm-1": 216, "symmetry": "Au", "relative_intensity": null, "raman_active": false, "kinetic_energy": "O 72%, Re 23%"}, {"frequency_cm-1": 236, "symmetry": "Ag", "relative_intensity": null, "raman_active": true, "kinetic_energy": "O 99%"}, {"frequency_cm-1": 264, "symmetry": "B1u (∥ c)", "relative_intensity": 100, "raman_active": false, "kinetic_energy": "O 73%, Re 18%"}, {"frequency_cm-1": 264, "symmetry": "B2u (∥ b)", "relative_intensity": 23, "raman_active": false, "kinetic_energy": "O 67%, Nd 18%"}, {"frequency_cm-1": 271, "symmetry": "B1g", "relative_intensity": null, "raman_active": true, "kinetic_energy": "O 99%"}, {"frequency_cm-1": 280, "symmetry": "B3u (∥ a)", "relative_intensity": 70, "raman_active": false, "kinetic_energy": "O 57%, Nd 36%"}, {"frequency_cm-1": 283, "symmetry": "B1u (∥ c)", "relative_intensity": 33, "raman_active": false, "kinetic_energy": "O 76%, Re 16%"}, {"frequency_cm-1": 304, "symmetry": "Au", "relative_intensity": null, "raman_active": false, "kinetic_energy": "O 91%"}, {"frequency_cm-1": 311, "symmetry": "B3g", "relative_intensity": null, "raman_active": true, "kinetic_energy": "O 94%"}, {"frequency_cm-1": 312, "symmetry": "B3u (∥ a)", "relative_intensity": 67, "raman_active": false, "kinetic_energy": "O 89%"}, {"frequency_cm-1": 313, "symmetry": "B2g", "relative_intensity": null, "raman_active": true, "kinetic_energy": "O 98%"}, {"frequency_cm-1": 334, "symmetry": "B2u (∥ b)", "relative_intensity": 95, "raman_active": false, "kinetic_energy": "O 69%, Re 19%"}, {"frequency_cm-1": 346, "symmetry": "Au", "relative_intensity": null, "raman_active": false, "kinetic_energy": "O 97%"}, {"frequency_cm-1": 354, "symmetry": "B1g", "relative_intensity": null, "raman_active": true, "kinetic_energy": "O 90%"}, {"frequency_cm-1": 356, "symmetry": "B3u (∥ a)", "relative_intensity": 91, "raman_active": false, "kinetic_energy": "O 96%"}, {"frequency_cm-1": 361, "symmetry": "Ag", "relative_intensity": null, "raman_active": true, "kinetic_energy": "O 98%"}, {"frequency_cm-1": 376, "symmetry": "B2g", "relative_intensity": null, "raman_active": true, "kinetic_energy": "O 100%"}, {"frequency_cm-1": 383, "symmetry": "B1u (∥ c)", "relative_intensity": 74, "raman_active": false, "kinetic_energy": "O 91%"}, {"frequency_cm-1": 388, "symmetry": "B3u (∥ a)", "relative_intensity": 14, "raman_active": false, "kinetic_energy": "O 92%"}, {"frequency_cm-1": 389, "symmetry": "B1g", "relative_intensity": null, "raman_active": true, "kinetic_energy": "O 99%"}, {"frequency_cm-1": 394, "symmetry": "B3g", "relative_intensity": null, "raman_active": true, "kinetic_energy": "O 100%"}, {"frequency_cm-1": 403, "symmetry": "Ag", "relative_intensity": null, "raman_active": true, "kinetic_energy": "O 99%"}, {"frequency_cm-1": 434, "symmetry": "B2u (∥ b)", "relative_intensity": 51, "raman_active": false, "kinetic_energy": "O 98%"}, {"frequency_cm-1": 440, "symmetry": "B2u (∥ b)", "relative_intensity": 46, "raman_active": false, "kinetic_energy": "O 94%"}, {"frequency_cm-1": 455, "symmetry": "Ag", "relative_intensity": null, "raman_active": true, "kinetic_energy": "O 97%"}, {"frequency_cm-1": 464, "symmetry": "B3g", "relative_intensity": null, "raman_active": true, "kinetic_energy": "O 99%"}, {"frequency_cm-1": 477, "symmetry": "B2u (∥ b)", "relative_intensity": 3, "raman_active": false, "kinetic_energy": "O 97%"}, {"frequency_cm-1": 489, "symmetry": "B3u (∥ a)", "relative_intensity": 47, "raman_active": false, "kinetic_energy": "O 94%", "motion": "stretches Re–O"}, {"frequency_cm-1": 496, "symmetry": "B1g", "relative_intensity": null, "raman_active": true, "kinetic_energy": "O 99%"}, {"frequency_cm-1": 497, "symmetry": "B1u (∥ c)", "relative_intensity": 30, "raman_active": false, "kinetic_energy": "O 93%", "motion": "stretches Re–O"}, {"frequency_cm-1": 497, "symmetry": "Au", "relative_intensity": null, "raman_active": false, "kinetic_energy": "O 94%", "motion": "stretches Re–O"}, {"frequency_cm-1": 543, "symmetry": "Ag", "relative_intensity": null, "raman_active": true, "kinetic_energy": "O 100%"}, {"frequency_cm-1": 548, "symmetry": "B2u (∥ b)", "relative_intensity": 63, "raman_active": false, "kinetic_energy": "O 94%", "motion": "stretches Re–O"}, {"frequency_cm-1": 561, "symmetry": "B2g", "relative_intensity": null, "raman_active": true, "kinetic_energy": "O 99%", "motion": "stretches Re–O"}, {"frequency_cm-1": 561, "symmetry": "B3u (∥ a)", "relative_intensity": 53, "raman_active": false, "kinetic_energy": "O 99%"}, {"frequency_cm-1": 610, "symmetry": "B1u (∥ c)", "relative_intensity": 97, "raman_active": false, "kinetic_energy": "O 96%", "motion": "stretches Re–O"}, {"frequency_cm-1": 636, "symmetry": "B1g", "relative_intensity": null, "raman_active": true, "kinetic_energy": "O 100%", "motion": "stretches Re–O"}, {"frequency_cm-1": 664, "symmetry": "B3g", "relative_intensity": null, "raman_active": true, "kinetic_energy": "O 100%", "motion": "stretches Re–O"}, {"frequency_cm-1": 721, "symmetry": "Ag", "relative_intensity": null, "raman_active": true, "kinetic_energy": "O 100%", "motion": "stretches Re–O"}, {"frequency_cm-1": 771, "symmetry": "B3g", "relative_intensity": null, "raman_active": true, "kinetic_energy": "O 100%", "motion": "stretches Re–O"}]}}, "ground_state": {"method": "r²SCAN", "program": "our DFT code", "energy_above_hull_meV_per_atom": 40, "magnetic_order_without_4f_moments": "antiferromagnetic"}, "notes_on_the_results": {"notes": ["The second strongest line, at 610 cm⁻¹, is 97% as strong as the strongest, so a small error could make them change places. No line or strength counts as a value, since the structure is unstable.", "The Born charges, as means over directions and each element's atoms, are 4.24 for Nd, 6.17 for Re and −2.70 for O. A line's dipole needn't follow from the mean Born charges, since their principal values run from −4.80 to −1.35 for O.", "An imaginary frequency means that in r²SCAN the crystal would distort along that vibration. Moving the atoms along the vibration at 69i cm⁻¹ would lower the space group to Cmc2_1.", "The remaining notes are on the crystal's structure and ground state.", "Without a U, the gap in r²SCAN of a compound with moments on an open d shell can be several times too narrow.", "The ground state leaves out spin–orbit coupling, which is strong on Re, and can change or remove the moments, and with them the order and any gap."]}, "run_times": {"this_property": ["Our DFT code, r²SCAN finite-difference Γ-point phonons with their ground state (22 atoms, 128 k-points, spin-polarised): 32 min on 16 vCPUs (Intel Xeon).", "Our DFT code, r²SCAN single point with Berry-phase polarisation, 22 runs (22 atoms, 180 k-points, spin-polarised): 28 s to 2.3 min each on 16 vCPUs, summing to 30 min.", "Our DFT code, HSE06 single point (22 atoms, 36 k-points, spin-polarised): 9.4 min on 16 vCPUs (Intel Xeon).", "Our DFT code, HSE06 DFPT permittivity and Born charges with their ground state (22 atoms, 36 k-points, spin-polarised): 24 min on 32 vCPUs (Intel Xeon).", "Together these used 32 vCPU-hours."]}}